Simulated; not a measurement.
{"property": "XPS core-level shifts at a defect", "host": "germanium", "formula": "Ge", "space_group": "Fd-3m", "defect": "C on a site of Ge next to an interstitial F", "symbol": "C_Ge–F_i(-1)", "charge": -1, "series": ["Core-level shifts of F in germanium", "Core-level shifts of C in germanium", "Core-level shifts of the host's atoms around a guest on a site of Ge next to an interstitial F in germanium"], "method": "Every value is calculated by DFT, and not measured, in the plane-wave PAW program VASP 6.6.1. The cell has 216 sites, on the measured lattice (at 298 K, doi:10.1107/S0021889875010965), with one mean-value k-point, a cutoff of 410 eV, a finer grid for the density than usual and the PAW files C, F and Ge_GW. The Ge that gets a hole has Ge_d_GW instead, whose d shell is in the valence, both with the hole and without, but not in the relaxation or the table of atoms. The start is the lowest state of this charge in an earlier search of many sites, shapes and spins, in r²SCAN and HSE06. Its relaxation is in the meta-GGA r²SCAN, as a closed shell. That state's bonds, charges and core levels are used to choose at most three atoms, within 5.5 Å of the defect. On that structure, r²SCAN, the screened hybrid HSE06 and the GGA PBEsol give each one's binding energy as the difference of two total energies (ΔSCF), without and with a whole core hole. Its electron leaves the cell, the valence electrons relax, and the atoms and the other core electrons are held. The hole has no spin, and there is no spin–orbit coupling. Such an energy holds a constant of the PAW file, so only its shift is given, from a reference in the same supercell. Our own code aligns each cell with the perfect one by its far atoms' core levels, and takes out the potential of a charged defect's images, as Kumagai and Oba's point charges (Phys. Rev. B 89, 195205) in the crystal's calculated static permittivity. Bader charges are from critic2, with the smooth valence density summed in the whole density's basins, so they can differ from all-electron ones. The warm-ups start from neutral atoms' density, which in a charged cell draws a harmless warning from VASP's mixer (BRMIX).", "definitions": "A positive shift is to a higher binding energy. It's that between two peaks of one sample, with one Fermi level, in the limit of few defects. A defect that moves the Fermi level also moves all the peaks together, which isn't counted. A charged defect's own potential is counted, with no screening by free carriers or by a nearby defect of the other sign. The initial-state part is from the Kohn–Sham core level in the ground state, and the screening part is the rest, which is negative where the electrons screen the hole better than at the reference. The final state is the one that an SCF with a closed shell reached, and there are no satellites, widths or intensities. Few atoms lie beside a dilute defect, so a shift doesn't show that its peak could be seen. A small v is a vacancy.", "lab_check": "This method missed its lab check, whose mark was a mean miss of 25%. On 36 shifts of a host's atom with one or two known bonds changed, r²SCAN's mean miss was 0.63 eV, or 56% of the measured shifts' mean size (59% in HSE06 and 52% in PBEsol). Of the 34 that were measured at 0.3 eV or more, it gave 33 the right sign and 1 almost no shift, but it gave the smaller shift of Si–H in silicon the wrong sign. All are lines of O, C, Si, Ge or As, so no metal's line was checked, and none was measured at a lone defect in a bulk crystal. They are of the same bond at a surface, at an interface or in a film, where its strain, screening and charge differ. Our shift was too large in 13 of the 14 where our defect was charged (mostly O–H), and too small in 15 of the 22 where it was neutral. On 6 shifts between two forms of a guest, mostly in heavily doped or implanted samples, r²SCAN's mean miss was 2.55 eV (89%), with every sign right. Most of that miss is from two shifts in SiO₂ between forms of opposite charge, which it made about 2.5 times too large.", "known_error": "In our tests in r²SCAN, a cell about twice as large moved 35 shifts at 16 charged defects by a mean 0.02 eV (1.5% of their mean size) and at most 0.08, and 12 shifts at 6 neutral ones by a mean 0.04 eV (6%) and at most 0.15, at a deep defect in silicon. A cutoff of 600 eV with harder PAW files for the light elements moved 20 shifts by a mean 0.01 eV (0.7%). Like atoms' core levels in the perfect cells differ by up to 0.04 eV, and mostly by under 0.01, so a shift of under 0.1 eV means little. Searching 61 defects again, with three times the random moves, found a lower state at 7 of their 183 stable charges (4%).", "notes": ["With one k-point, atoms that should be alike beside a deep defect in silicon can differ in their places and shifts, and the most shifted of them is the one given. This host's narrow gap probably gives it the same error."], "lines": [{"line": "F 1s", "atom": "F1", "which": "the defect's own F", "neighbours_in_r²SCAN": "4 Ge at 2.11 to 2.58 Å and 1 C at 2.67 Å", "Bader_charge_in_r²SCAN_e": -0.83, "against": "the line of F_i(-1) in the same crystal", "shift_eV": {"r²SCAN": 0.82, "HSE06": 0.82, "PBEsol": 0.77}, "agreement_between_methods": "The three methods agree on the sign. They span 0.05 eV, or 6% of their mean size.", "parts_in_r²SCAN_eV": {"initial_state": 0.76, "screening": 0.06}, "alignment_and_images_included_in_r²SCAN_eV": -0.02, "reference_sites_in_r²SCAN": [{"neighbours": "10 Ge at 2.37 to 2.86 Å", "Bader_charge_e": -0.85}]}, {"line": "C 1s", "atom": "C2", "which": "the defect's own C", "neighbours_in_r²SCAN": "4 Ge at 2.08 to 2.13 Å and 1 F at 2.67 Å", "Bader_charge_in_r²SCAN_e": -1.14, "against": "the line of C_Ge(0) in the same crystal", "note": "With the hole in the reference the lowest empty level lies only 0.19 eV in PBEsol above the highest filled one, at this k-point, and the far atoms feel only part of the charge that they do of a hole in the perfect crystal (74% in PBEsol). So some charge may have fallen towards that hole, or another final state may lie close by, and this shift is less sure.", "shift_eV": {"r²SCAN": -0.42, "HSE06": -0.42, "PBEsol": -0.38}, "agreement_between_methods": "The three methods agree on the sign. They span 0.04 eV, or 10% of their mean size.", "parts_in_r²SCAN_eV": {"initial_state": -0.44, "screening": 0.02}, "alignment_and_images_included_in_r²SCAN_eV": -0.13, "reference_sites_in_r²SCAN": [{"neighbours": "4 Ge at 2.10 Å", "Bader_charge_e": -1.15}]}, {"line": "Ge 2p", "atom": "Ge5", "which": "the Ge whose bonds the defect changes most, or one of several such, which is on or near a site of its own, 2.1 Å from the nearest part of the defect", "neighbours_in_r²SCAN": "1 F at 2.11 Å, 1 C at 2.13 Å and 3 Ge at 2.51 to 2.55 Å", "Bader_charge_in_r²SCAN_e": 0.61, "against": "the line of Ge in the perfect crystal", "shift_eV": {"r²SCAN": 0.13, "HSE06": 0.15, "PBEsol": 0.1}, "agreement_between_methods": "The three methods don't settle the sign, as at least one is within 0.1 eV of zero. They span 0.05 eV, or 39% of their mean size.", "parts_in_r²SCAN_eV": {"initial_state": -0.01, "screening": 0.14}, "alignment_and_images_included_in_r²SCAN_eV": -0.16, "reference_sites_in_r²SCAN": [{"neighbours": "4 Ge at 2.45 Å", "Bader_charge_e": 0.0}]}], "structure_in_r²SCAN": {"shape": "One F lies between the sites, with 4 Ge at 2.11 to 2.58 Å and 1 C at 2.67 Å. One C lies on a 4-fold site of Ge, with 4 Ge at 2.08 to 2.13 Å and 1 F at 2.67 Å. Those two atoms are 2.67 Å apart.", "largest_force_eV_per_Å": 0.03, "triplet_above_the_closed_shell_at_this_structure_and_k_point_eV": 0.67, "references": {"C_Ge(0)": "One C lies on a 4-fold site of Ge, with 4 Ge at 2.10 Å.", "F_i(-1)": "One F lies between the sites, with 10 Ge at 2.37 to 2.86 Å."}, "primitive_cell_Å": ["0.0000 2.8289 -2.8289", "-2.8285 -2.8288 0.0000", "0.0000 2.8289 2.8289"], "supercell_matrix": [[3, 6, 3], [3, 0, 3], [3, 0, -3]], "nearest_image_Å": 17}, "run_times": ["r²SCAN relaxation in VASP, with core levels and a triplet's single point, 3 runs (216 to 217 atoms): 1,327 to 2,738 s each on 16 vCPUs (AMD EPYC).", "r²SCAN relaxation of the perfect cell in VASP, with core levels (216 atoms): 403 s on 16 vCPUs (AMD EPYC).", "r²SCAN single point in VASP, and its Bader charges in critic2, 4 runs (216 to 217 atoms): 897 to 1,606 s each on 16 vCPUs (AMD EPYC, Intel Xeon).", "r²SCAN single points without a core hole and with each, in VASP, from a semilocal warm-up, 5 runs (216 to 217 atoms): 1,184 to 4,245 s each on 16 vCPUs (AMD EPYC).", "HSE06 single point without a core hole, in VASP, from a semilocal warm-up, 6 runs (216 to 217 atoms): 1,335 to 2,674 s each on 16 vCPUs (AMD EPYC, Intel Xeon).", "HSE06 single point with a core hole, in VASP, from a semilocal warm-up, 6 runs (216 to 217 atoms): 1,688 to 5,026 s each on 16 vCPUs (AMD EPYC).", "PBEsol single points without a core hole and with each, in VASP, from a semilocal warm-up, 5 runs (216 to 217 atoms): 379 to 1,413 s each on 16 vCPUs (AMD EPYC).", "PBEsol single point without a core hole, in VASP, from a semilocal warm-up (216 atoms): 180 s on 16 vCPUs (AMD EPYC)."]}